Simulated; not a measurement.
{"series": "Ni_ad in monolayer WS₂", "what_changes": "the biaxial strain", "about": "These values are gathered from the members' own records, and the series may have further members that aren't given here. A pair of members is compared in the methods that have both. The methods disagree on it if two put it in opposite orders, each by more than any stated margin, and it's otherwise too close to tell if one is within that margin. Signs are counted likewise. A percentage is null where the mean size is within the margin. Agreement between methods doesn't show that they're right.", "quantities": [{"quantity": "the neutral defect's formation energy, with every element from its own phase, in eV", "methods_and_checks": ["Plane-wave DFT, of single defects or pairs in free-standing monolayers, in cells of 72 to 252 sites at Γ, with no spin–orbit coupling. Each charge's lowest shape and spin was searched for, and charged cells are corrected to a lone defect. HSE06, r²SCAN+rVV10 and rev-vdW-DF2 are relaxed on their own lattices. The screened hybrid, whose exact exchange follows the sheet's screening, is a single point on HSE06's structure. X_Y is X on a site of Y, v a vacancy, ad an adatom and i an interstitial. The levels missed their lab check, by about 15% of the gap against 12 that were measured on substrates, and ordered those no better than chance. HSE06's type of doping was right in 24 of 26 cases. No formation energy was checked against a measurement."], "members": [{"member": "-2%", "note": "Its reservoir is a metal that HSE06 suits poorly.", "HSE06": 1.79, "r²SCAN+rVV10": 1.93, "rev-vdW-DF2": 1.78}, {"member": "0%", "note": "Its reservoir is a metal that HSE06 suits poorly.", "HSE06": 1.71, "r²SCAN+rVV10": 1.85, "rev-vdW-DF2": 1.7}, {"member": "+2%", "note": "Its reservoir is a metal that HSE06 suits poorly.", "HSE06": 1.64, "r²SCAN+rVV10": 1.78, "rev-vdW-DF2": 1.63}, {"member": "+4%", "note": "Its reservoir is a metal that HSE06 suits poorly.", "HSE06": 1.57, "r²SCAN+rVV10": 1.71, "rev-vdW-DF2": 1.56}], "agreement": {"margin": 0.1, "all methods": {"on_each_member's_sign": {"agree": 4, "disagree": 0}, "on_each_pair's_order": {"agree": 3, "disagree": 0, "too_close_to_tell": 3}}, "r²SCAN+rVV10 against HSE06": {"on_each_member's_sign": {"agree": 4, "disagree": 0}, "on_each_pair's_order": {"agree": 3, "disagree": 0, "too_close_to_tell": 3}, "mean_difference": 0.14, "mean_absolute_difference_as_percent_of_the_mean_size": 8.3, "mean_absolute_difference_in_changes_between_members_as_percent_of_their_mean_size": 0.0}, "rev-vdW-DF2 against HSE06": {"on_each_member's_sign": {"agree": 4, "disagree": 0}, "on_each_pair's_order": {"agree": 3, "disagree": 0, "too_close_to_tell": 3}, "mean_difference": -0.01, "mean_absolute_difference_as_percent_of_the_mean_size": 0.6, "mean_absolute_difference_in_changes_between_members_as_percent_of_their_mean_size": 0.0}}}, {"quantity": "the (+1/0) level, in eV above the middle of each method's own gap", "methods_and_checks": ["Plane-wave DFT, of single defects or pairs in free-standing monolayers, in cells of 72 to 252 sites at Γ, with no spin–orbit coupling. Each charge's lowest shape and spin was searched for, and charged cells are corrected to a lone defect. HSE06, r²SCAN+rVV10 and rev-vdW-DF2 are relaxed on their own lattices. The screened hybrid, whose exact exchange follows the sheet's screening, is a single point on HSE06's structure. X_Y is X on a site of Y, v a vacancy, ad an adatom and i an interstitial. The levels missed their lab check, by about 15% of the gap against 12 that were measured on substrates, and ordered those no better than chance. HSE06's type of doping was right in 24 of 26 cases. No formation energy was checked against a measurement."], "members": [{"member": "-2%", "note": "HSE06's gap is 2.55 eV.", "HSE06": -0.48, "screened hybrid": -0.95, "r²SCAN+rVV10": -1.12, "rev-vdW-DF2": -1.21}, {"member": "0%", "note": "HSE06's gap is 2.36 eV.", "HSE06": -0.35, "screened hybrid": -0.83, "r²SCAN+rVV10": -1.02, "rev-vdW-DF2": -1.19}, {"member": "+2%", "note": "HSE06's gap is 1.87 eV.", "HSE06": -0.23, "screened hybrid": -0.74, "r²SCAN+rVV10": -0.89, "rev-vdW-DF2": -0.96}, {"member": "+4%", "note": "HSE06's gap is 1.38 eV.", "HSE06": -0.16, "screened hybrid": -0.68, "r²SCAN+rVV10": -0.73, "rev-vdW-DF2": -0.77}], "agreement": {"margin": 0.1, "all methods": {"on_each_member's_sign": {"agree": 4, "disagree": 0}, "on_each_pair's_order": {"agree": 3, "disagree": 0, "too_close_to_tell": 3}}, "screened hybrid against HSE06": {"on_each_member's_sign": {"agree": 4, "disagree": 0}, "on_each_pair's_order": {"agree": 4, "disagree": 0, "too_close_to_tell": 2}, "mean_difference": -0.495, "mean_absolute_difference_as_percent_of_the_mean_size": 162.3, "mean_absolute_difference_in_changes_between_members_as_percent_of_their_mean_size": 16.7}, "r²SCAN+rVV10 against HSE06": {"on_each_member's_sign": {"agree": 4, "disagree": 0}, "on_each_pair's_order": {"agree": 4, "disagree": 0, "too_close_to_tell": 2}, "mean_difference": -0.635, "mean_absolute_difference_as_percent_of_the_mean_size": 208.2, "mean_absolute_difference_in_changes_between_members_as_percent_of_their_mean_size": 29.6}, "rev-vdW-DF2 against HSE06": {"on_each_member's_sign": {"agree": 4, "disagree": 0}, "on_each_pair's_order": {"agree": 4, "disagree": 0, "too_close_to_tell": 2}, "mean_difference": -0.728, "mean_absolute_difference_as_percent_of_the_mean_size": 238.5, "mean_absolute_difference_in_changes_between_members_as_percent_of_their_mean_size": 63.9}}}]}